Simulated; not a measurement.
{"formula": "Ca2AgBiS4", "space_group": "Fmm2", "property": "point defect", "of": {"defect": "S vacancy", "site": ["S", "8d", 0.2394, 0, 0.7117]}, "method": {"name": "DD-RSH-CAM supercell at one k-point, with the atoms held where r²SCAN left them after a search in PBEsol, and corrected for its size", "program": "VASP 6.6.1, with our DFT code for the band gap and the permittivities, our DFT code for the step to the valence-band top, and pydefect 0.10.1 for the correction", "known_error": "Seven anion vacancies' levels were 0.2 eV from measured ones on average. Any check of this hybrid's levels against measurement, here or in the notes, used r²SCAN's step from the supercell's highest filled level to the valence-band top. None was repeated with the hybrid's own step, which is used here. That step is calculated in our DFT code, and is taken to be the same in VASP. At its one k-point the perfect supercell has relaxed to a structure that differs by 0.10 Å (root mean square) from the crystal's own cell. The band edges are that cell's, and the supercell's may differ, so the levels' places in the gap are less sure."}, "notes": ["The remaining notes are on the crystal's structure and ground state.", "The ground state's two gaps alone don't show whether spin–orbit coupling has inverted the bands.", "r²SCAN puts Cu's and Ag's filled d levels too high, so such a compound's gap is typically 0.6 to 1.1 eV too narrow, and can close.", "With spin–orbit coupling a gap in r²SCAN is usually too narrow, unless the bands are inverted, so it needn't be nearer the real one than the gap without."], "caution": "Some of these results are doubtful; see the notes after them.", "values": {"host_band_gap_eV": 1.42, "stable_charges": [2, 0], "further_charges_may_be_stable": true, "transition_levels": [{"charges": "+2/0", "above_valence_band_eV": 0.72, "below_conduction_band_eV": 0.7}]}, "structure": {"cell": {"a": 8.003, "b": 11.466, "c": 8.03}, "sites": [["Ag", "4a", 0, 0, 0], ["Ca", "8b", 0.25, 0.25, 0.2178], ["Bi", "4a", 0, 0, 0.4846], ["S", "8c", 0, 0.2459, 0.4687], ["S", "8d", 0.2394, 0, 0.7117]], "relaxed_in": "r²SCAN", "starting_structure": "a calculated one from the Alexandria database"}, "ground_state": {"method": "r²SCAN", "program": "our DFT code", "energy_above_hull_meV_per_atom": 13, "magnetic_order": "none"}, "notes_on_the_results": {"notes": ["Charges from +2 to 0 were calculated, in a supercell of 48 atoms whose images lie 10.6 Å apart. There, at one mean-value k-point, away from Γ, VASP relaxed seven defect structures with PBEsol, and then, with r²SCAN, the best at each charge that the defect held. A relaxation stops, often at its first step in the second functional, once it is predicted to gain under 4 meV more in the first or 8 meV in the second, and that gain is counted. One that runs out of steps may have up to 50 meV left. The size correction (after Kumagai and Oba) uses a static permittivity of 26 to 71 by axis. Of two sites it is on the one that is lowest at a charge of +2, by 0.72 eV in PBEsol. Its other charges were started only there, and on another site its levels may differ.", "VASP then ran DD-RSH-CAM on three of the defect's structures and on the perfect cell, with the atoms held. Those are the states that were stable in r²SCAN or might become so, and the hybrid hasn't tested any other charge. The valence-band top is the perfect cell's highest level, moved by DD-RSH-CAM's own step from its k-point to the true top, and the gap of 1.4 eV is DD-RSH-CAM's by our DFT code. These values leave out spin–orbit coupling, which narrows the ground state's gap by 0.68 eV. The step from the perfect cell's highest filled level to the valence-band top is 0.44 eV, by two DD-RSH-CAM runs in our DFT code on r²SCAN's structures: the perfect supercell at its one k-point, and the crystal's own cell on a k-mesh. Having only one k-point shifts that level, usually downwards through the exact exchange, and counting the step from it cancels that error. DD-RSH-CAM's share of exact exchange falls from 100% at short range to 11% at long range, which is the inverse of the crystal's electronic permittivity, and is half way between at 0.4 Å.", "As the Fermi level rises through the gap, the defect's charge goes from +2 to 0. (+2/0) lies 0.72 eV above the valence-band top and 0.70 eV below the conduction-band bottom. It takes more than one electron at once, but there the charge +1 lies 0.05 eV higher, so near that a negative U isn't shown. No negative state was found to be stable in the gap.", "Counting from the valence-band top, the study from r²SCAN's energies, in HSE06's gap of 1.3 eV, has (+2/0) at 0.58 eV. That puts (+2/0) 0.73 eV below HSE06's conduction-band bottom.", "At a charge of +2, its 2 nearest Bi (at first 2.65 to 3.02 Å away) move by up to 0.3 Å outwards and 0.1 Å inwards, its 2 nearest Ag (at first 2.69 to 3.01 Å away) move by up to 0.4 Å outwards, and its 2 nearest Ca (at first 2.87 Å away) move about 0.15 Å outwards. At a charge of 0, its 2 nearest Bi (at first 2.65 to 3.02 Å away) move by 0.1 to 0.4 Å inwards, its 2 nearest Ag (at first 2.69 to 3.01 Å away) move by up to 0.1 Å outwards and 0.9 Å inwards, and its 2 nearest Ca (at first 2.87 Å away) move about 0.1 Å outwards.", "No run was made at a negative charge, since the search stops where PBEsol shows no level of the defect's own for more electrons, so such a state isn't ruled out."]}, "run_times": {"this_property": ["Our DFT code, r²SCAN DFPT permittivity and Born charges with their ground state (8 atoms, 128 k-points, 9×9×9 k-mesh for the density and further k-points of its own for the field's response): 1.8 min on 16 vCPUs (AMD EPYC).", "Our DFT code, RPA@r²SCAN dielectric matrix at one q-point with its ground state (8 atoms, 4 k-points, 768 empty bands, 150 eV screening cutoff): 19 s on 16 vCPUs (AMD EPYC).", "Our DFT code, DD-RSH-CAM single point, 2 runs (8 atoms, 75 k-points): 50 to 62 s each on 16 vCPUs.", "Our DFT code, DD-RSH-CAM's screened stand-in single point with band energies (8 atoms, 75 k-points, bands at 7 k-points): 94 s on 16 vCPUs (AMD EPYC).", "Our DFT code, r²SCAN single point (8 atoms, 4×4×4 k-mesh): 14 s on 4 vCPUs (AMD EPYC).", "Our DFT code, HSE06 single point with band energies (8 atoms, 75 k-points, bands at 7 k-points): 79 s on 16 vCPUs (AMD EPYC).", "Our DFT code, HSE06 single point (8 atoms, 75 k-points): 37 s on 16 vCPUs (AMD EPYC).", "Our DFT code, r²SCAN single point with band energies (8 atoms, 5×5×5 k-mesh, bands at 4 k-points): 10 s on 4 vCPUs (AMD EPYC).", "Our DFT code, r²SCAN DFPT Γ-point phonons, permittivity and Born charges with their ground state (8 atoms, 128 k-points, 9×9×9 k-mesh for the density and further k-points of its own for the field's response): 2.1 min on 16 vCPUs (AMD EPYC).", "Our DFT code, r²SCAN DFPT Γ-point phonons with their ground state (8 atoms, 432 k-points): 50 s on 16 vCPUs (AMD EPYC).", "pydefect, finite-size charge corrections, 9 runs: 2 s each on 4 vCPUs (AMD EPYC), summing to 18 s.", "Our DFT code, DD-RSH-CAM single point of the perfect supercell for the step to the valence-band top (48 atoms, 1 k-point): 17 s on 16 vCPUs (Intel Xeon).", "Our DFT code, DD-RSH-CAM single point with band edges for the step to the valence-band top (8 atoms, 125 k-points): 40 s on 16 vCPUs (Intel Xeon).", "Its runs, timed or not, include those on the perfect crystal, and the semilocal search for the defect's structures."]}}